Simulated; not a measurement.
{"material": "LaScO₃/Sr₀.₅Pb₀.₅Sn₀.₅Ti₀.₅O₃ on PbTiO₃(001)", "family": "junctions of perovskite oxides", "design": {"substrate": "PbTiO3", "face": "001", "first": "LaScO3", "second": "Sr0.5Pb0.5Sn0.5Ti0.5O3"}, "junction": "LaScO₃/Sr₀.₅Pb₀.₅Sn₀.₅Ti₀.₅O₃ on PbTiO₃(001)", "structure": "perovskite", "substrate": "PbTiO₃", "face": "(001)", "method": {"program": "dft", "version": "0.2.0 for most permittivities and relaxations of superlattices", "settings": "PAW at 520 eV. Each layer is relaxed in r²SCAN as a strained bulk crystal. Its band edges are those of a dielectric-dependent hybrid, which is PBE0 with its share of exact exchange set once to the inverse of the layer's electronic permittivity in r²SCAN. r²SCAN adds the shifts from a finer k-mesh and from spin–orbit coupling. The potentials at the atoms of an r²SCAN superlattice line up the two layers, whose middles are held while the interfaces relax, and the barriers are the mean of its two interfaces'."}, "check_against_measurements": {"summary": "The barrier for holes was compared with five measured junctions (Schafranek et al., 2011; Treske et al., 2015; Baniecki et al., 2017; Kim et al., 2019; Hoffmann et al., 2026), which are too few for a verdict. Two of the five are photoemission values that their authors think 0.3 and 0.4 eV too small, and two more junctions were left out since laboratories disagree. Its mean error was 0.58 eV in a value, more than the measured values' mean size of 0.34 eV, and 0.43 eV in a change between two junctions, which beats predicting no change (0.73 eV) only through one of the five. Two barriers calculated as 1.1 eV were measured as 0.16 and 0.30 eV, and one calculated as −0.54 eV as 0.15 eV. HSE06, which hadn't been chosen beforehand, did better on the same five, with 0.37 eV in a value and 0.16 eV in a change. The barrier for electrons did worse than predicting no change, with a mean error of 1.2 eV on six junctions, whose values were derived from valence offsets and gaps, or from tunnelling fits that their authors call underestimates (Kim et al., 2017 and 2019; Cho et al., 2021). Alloys and the gaps are unchecked.", "properties": {"barrier for holes": {"bar": "missed, with too few cases, an error in a change of 0.43 eV, against a bar of 0.35 and 0.73 for predicting no change, and an error in a value of 0.58 eV, against a bar of 0.17", "least_change_taken_as_resolved": "0.75 eV"}}, "failed": {"barrier for electrons": "an error in a change of 0.83 eV, against a bar of 0.13 and 0.27 for predicting no change"}}, "warnings": "An alloy is one small ordered cell, the interfaces are undoped, and the atoms don't vibrate. Whether a layer could be grown, or would relax its strain, separate or take another structure, is untested. Each bulk layer keeps a centre of inversion, so a ferroelectric is calculated unpolarised. The superlattice's free planes can polarise. In five junctions with a titanate, barring their moves in the plane changed the r²SCAN line-up by up to 0.05 eV. Relaxed in the DFT code's r²SCAN, eleven alloys' lattice constants lay from 0.1% below to 0.8% above the interpolated ones, so an alloy's strains can be out by that much. Two B cations in equal amounts are in rock-salt order, whose gap may be far from a random alloy's. The layers share an AO plane at one interface and a BO₂ plane at the other, and the barriers are the mean of the two. Those planes leave no charge even where the cations' valences differ, so any electron gas is left out.", "definitions": "The barrier for electrons is the second layer's conduction edge less the first's, and that for holes is the first's valence edge less the second's. Of the four methods, the last is the result, and the only one that the check against measurements speaks of. The substrate only sets the lattice in the plane. Strain is positive under tension, against a lattice that in an alloy is interpolated linearly between calculated ones.", "barriers_from_the_first_layer_into_the_second_eV": {"r²SCAN": {"electrons": -1.363, "holes": -0.292}, "HSE06": {"electrons": -1.565, "holes": -0.54}, "dielectric-dependent hybrid": {"electrons": -1.64, "holes": -0.656}, "that hybrid with spin–orbit coupling": {"electrons": -1.747, "holes": -0.658}}, "calculated_alignment": "straddling (type I)", "layers": [{"material": "LaScO₃", "is_an_ordered_model_of_an_alloy": false, "strains_along_the_cell_vectors_in_the_plane_percent": [-2.95, -2.95], "principal_strains_in_the_plane_percent": [-2.95, -2.95], "strain_along_the_growth_percent": 2.56, "mean_bonds_A": {"Sc–O": 2.08}, "mean_B_O_B_angles_degrees": {"in the plane": 147.7, "across the plane": 151.8}, "electronic_permittivity_r2scan": 4.66, "share_of_exact_exchange": 0.215, "orbitals_of_the_edges_r2scan": {"valence": {"O 2p": 0.958, "Sc 3p": 0.005, "La 5p": 0.011, "La 5d": 0.019, "La 4f": 0.006}, "conduction": {"O 2p": 0.029, "Sc 3d": 0.633, "La 5d": 0.121, "La 4f": 0.215}}, "gap_eV": {"r²SCAN": 4.499, "HSE06": 5.824, "dielectric-dependent hybrid": 6.212, "that hybrid with spin–orbit coupling": 6.212}, "structure_before_relaxing_A": {"symbols": ["O", "O", "O", "O", "O", "O", "O", "O", "O", "O", "O", "O", "Sc", "Sc", "Sc", "Sc", "La", "La", "La", "La"], "cell": [[5.564, 0.0, 0.0], [0.0, 5.564, 0.0], [0.0, 0.0, 8.253859]], "positions": [[1.2519, 1.5301, -0.206364], [4.0339, 1.2519, 0.206364], [1.5301, 4.3121, -0.206364], [4.3121, 4.0339, 0.206364], [0.278176, 0.0, 2.063465], [2.503824, 2.782, 2.063465], [1.2519, 1.5301, 4.333294], [4.0339, 1.2519, 3.920566], [1.5301, 4.3121, 4.333294], [4.3121, 4.0339, 3.920566], [-0.278176, 0.0, 6.190395], [3.060176, 2.782, 6.190395], [0.0, 0.0, 0.0], [2.782, 2.782, 0.0], [0.0, 0.0, 4.12693], [2.782, 2.782, 4.12693], [2.782, 0.0, 2.063465], [0.0, 2.782, 2.063465], [2.782, 0.0, 6.190395], [0.0, 2.782, 6.190395]]}, "structure_after_relaxing_A": {"symbols": ["O", "O", "O", "O", "O", "O", "O", "O", "O", "O", "O", "O", "Sc", "Sc", "Sc", "Sc", "La", "La", "La", "La"], "cell": [[5.564, 0.0, 0.0], [0.0, 5.564, 0.0], [0.0, 0.0, 8.314912]], "positions": [[1.123107, 1.661222, 7.889994], [3.905107, 1.120778, 0.424918], [1.658893, 4.443222, 7.889994], [4.440893, 3.902778, 0.424918], [0.504912, 0.129735, 2.078728], [2.277088, 2.911735, 2.078728], [1.123107, 1.661222, 4.582374], [3.905107, 1.120778, 3.732538], [1.658893, 4.443222, 4.582374], [4.440893, 3.902778, 3.732538], [5.059088, -0.129735, 6.236184], [3.286912, 2.652265, 6.236184], [0.0, 0.0, 0.0], [2.782, 2.782, 0.0], [0.0, 0.0, 4.157456], [2.782, 2.782, 4.157456], [2.845322, -0.208161, 2.078728], [-0.063322, 2.573839, 2.078728], [2.718678, 0.208161, 6.236184], [0.063322, 2.990161, 6.236184]]}}, {"material": "Sr₀.₅Pb₀.₅Sn₀.₅Ti₀.₅O₃", "is_an_ordered_model_of_an_alloy": true, "strains_along_the_cell_vectors_in_the_plane_percent": [-1.38, -1.38], "principal_strains_in_the_plane_percent": [-1.38, -1.38], "strain_along_the_growth_percent": 1.65, "mean_bonds_A": {"Sn–O": 2.05, "Ti–O": 1.96}, "mean_B_O_B_angles_degrees": {"in the plane": 162.1, "across the plane": 173.2}, "electronic_permittivity_r2scan": 5.39, "share_of_exact_exchange": 0.185, "orbitals_of_the_edges_r2scan": {"valence": {"O 2p": 0.711, "Sn 5p": 0.006, "Pb 6s": 0.277}, "conduction": {"O 2s": 0.034, "O 2p": 0.058, "Sn 5p": 0.033, "Ti 3d": 0.722, "Sr 5s": 0.016, "Pb 6p": 0.133}}, "gap_eV": {"r²SCAN": 2.844, "HSE06": 3.718, "dielectric-dependent hybrid": 3.916, "that hybrid with spin–orbit coupling": 3.807}, "structure_before_relaxing_A": {"symbols": ["O", "O", "O", "O", "O", "O", "O", "O", "O", "O", "O", "O", "Sn", "Ti", "Ti", "Sn", "Sr", "Pb", "Sr", "Pb"], "cell": [[5.564, 0.0, 0.0], [0.0, 5.564, 0.0], [0.0, 0.0, 8.046935]], "positions": [[1.2519, 1.5301, -0.201148], [4.0339, 1.2519, 0.201148], [1.5301, 4.3121, -0.201148], [4.3121, 4.0339, 0.201148], [0.278235, 0.0, 2.011734], [2.503765, 2.782, 2.011734], [1.5301, 1.2519, 4.224615], [4.3121, 1.5301, 3.822319], [1.2519, 4.0339, 4.224615], [4.0339, 4.3121, 3.822319], [-0.278235, 0.0, 6.035201], [3.060235, 2.782, 6.035201], [0.0, 0.0, 0.0], [2.782, 2.782, 0.0], [0.0, 0.0, 4.023467], [2.782, 2.782, 4.023467], [2.782, 0.0, 2.011734], [0.0, 2.782, 2.011734], [2.782, 0.0, 6.035201], [0.0, 2.782, 6.035201]]}, "structure_after_relaxing_A": {"symbols": ["O", "O", "O", "O", "O", "O", "O", "O", "O", "O", "O", "O", "Sn", "Ti", "Ti", "Sn", "Sr", "Pb", "Sr", "Pb"], "cell": [[5.564, 0.0, 0.0], [0.0, 5.564, 0.0], [-0.005129, -0.039814, 8.111815]], "positions": [[1.216541, 1.588129, 8.090929], [3.911442, 1.19496, 0.087725], [1.647428, 4.329226, 8.02409], [4.34233, 3.936057, 0.020886], [0.081836, -0.098665, 2.069406], [2.677562, 2.835433, 1.986008], [1.583126, 1.111898, 4.068913], [4.400601, 1.532818, 3.953653], [1.15827, 3.991368, 4.158162], [3.975745, 4.412288, 4.042902], [5.477035, 0.058851, 6.042409], [2.881309, 2.688753, 6.125807], [-0.0, 0.0, -0.0], [2.782, 2.782, 0.0], [-0.002565, -0.019907, 4.055908], [2.779435, 2.762093, 4.055908], [2.781433, -0.012439, 2.033335], [0.036327, 2.811583, 2.023968], [2.777438, -0.027375, 6.07848], [-0.041456, 2.712602, 6.087848]]}}], "superlattice": {"thicknesses_A": {"LaScO₃": 22.9, "Sr₀.₅Pb₀.₅Sn₀.₅Ti₀.₅O₃": 26.4}, "atoms_held": [1, 3, 6, 8, 11, 14, 17, 20, 23, 26, 29, 31, 34, 36, 39, 42, 45, 48, 51, 53, 56, 59, 63, 66, 70, 73, 76, 79, 82, 85, 89, 92, 95, 98, 102, 105, 108, 111, 115, 118], "structure_before_relaxing_A": {"symbols": ["O", "O", "O", "O", "O", "O", "O", "O", "O", "O", "O", "O", "O", "O", "O", "O", "O", "O", "O", "O", "O", "O", "O", "O", "O", "O", "O", "O", "O", "O", "O", "O", "O", "Sc", "Sc", "Sc", "Sc", "Sc", "Sc", "Sc", "Sc", "Sc", "Sc", "Sc", "La", "La", "La", "La", "La", "La", "La", "La", "La", "La", "La", "O", "O", "O", "O", "O", "O", "O", "O", "O", "O", "O", "O", "O", "O", "O", "O", "O", "O", "O", "O", "O", "O", "O", "O", "O", "O", "O", "O", "O", "O", "O", "O", "O", "O", "O", "O", "O", "O", "O", "Sn", "Sn", "Sn", "Ti", "Ti", "Ti", "Ti", "Ti", "Ti", "Ti", "Sn", "Sn", "Sn", "Sr", "Sr", "Sr", "Pb", "Pb", "Pb", "Sr", "Sr", "Sr", "Sr", "Pb", "Pb", "Pb"], "cell": [[5.564, 0.0, 0.0], [0.0, 5.564, 0.0], [-0.016669, -0.129396, 49.229407]], "positions": [[1.106438, 1.531826, 48.804489], [1.123107, 1.661222, 7.889994], [1.123107, 1.661222, 16.204906], [3.905107, 1.120778, 8.73983], [3.905107, 1.120778, 17.054742], [1.642224, 4.313826, 48.804489], [1.658893, 4.443222, 7.889994], [1.658893, 4.443222, 16.204906], [4.440893, 3.902778, 8.73983], [4.440893, 3.902778, 17.054742], [0.504912, 0.129735, 2.078728], [0.504912, 0.129735, 10.39364], [0.504912, 0.129735, 18.708552], [2.277088, 2.911735, 2.078728], [2.277088, 2.911735, 10.39364], [2.277088, 2.911735, 18.708552], [1.123107, 1.661222, 4.582374], [1.123107, 1.661222, 12.897286], [1.123107, 1.661222, 21.212198], [3.905107, 1.120778, 3.732538], [3.905107, 1.120778, 12.04745], [3.905107, 1.120778, 20.362362], [1.658893, 4.443222, 4.582374], [1.658893, 4.443222, 12.897286], [1.658893, 4.443222, 21.212198], [4.440893, 3.902778, 3.732538], [4.440893, 3.902778, 12.04745], [4.440893, 3.902778, 20.362362], [5.059088, 5.434265, 6.236184], [5.059088, 5.434265, 14.551096], [3.286912, 2.652265, 6.236184], [3.286912, 2.652265, 14.551096], [3.286912, 2.652265, 22.866008], [0.0, 0.0, -0.0], [0.0, 0.0, 8.314912], [0.0, 0.0, 16.629824], [2.782, 2.782, 8.314912], [2.782, 2.782, 16.629824], [0.0, 0.0, 4.157456], [0.0, 0.0, 12.472368], [0.0, 0.0, 20.78728], [2.782, 2.782, 4.157456], [2.782, 2.782, 12.472368], [2.782, 2.782, 20.78728], [2.845322, 5.355839, 2.078728], [2.845322, 5.355839, 10.39364], [2.845322, 5.355839, 18.708552], [5.500678, 2.573839, 2.078728], [5.500678, 2.573839, 10.39364], [5.500678, 2.573839, 18.708552], [2.718678, 0.208161, 6.236184], [2.718678, 0.208161, 14.551096], [0.063322, 2.990161, 6.236184], [0.063322, 2.990161, 14.551096], [0.063322, 2.990161, 22.866008], [1.220388, 1.61799, 24.873076], [1.215259, 1.578176, 32.984891], [1.21013, 1.538362, 41.096706], [3.91016, 1.185007, 24.981687], [3.905031, 1.145193, 33.093502], [3.899902, 1.105379, 41.205317], [3.911442, 1.19496, 0.087725], [1.651275, 4.359087, 24.806237], [1.646146, 4.319273, 32.918052], [1.641017, 4.279459, 41.029867], [4.341048, 3.926104, 24.914848], [4.335919, 3.88629, 33.026663], [4.33079, 3.846476, 41.138478], [4.34233, 3.936057, 0.020886], [0.080554, 5.455382, 26.963368], [0.075425, 5.415568, 35.075183], [0.070296, 5.375754, 43.186998], [2.67628, 2.82548, 26.87997], [2.671151, 2.785666, 34.991785], [2.666022, 2.745852, 43.1036], [1.581844, 1.101945, 28.962875], [1.576715, 1.062131, 37.07469], [1.571586, 1.022317, 45.186505], [4.399319, 1.522865, 28.847615], [4.39419, 1.483051, 36.95943], [4.389061, 1.443237, 45.071245], [1.156988, 3.981415, 29.052124], [1.151859, 3.941601, 37.163939], [1.14673, 3.901787, 45.275754], [3.974463, 4.402335, 28.936864], [3.969334, 4.362521, 37.048679], [3.964205, 4.322707, 45.160494], [5.480882, 0.088712, 22.824556], [5.475753, 0.048898, 30.936371], [5.470624, 0.009084, 39.048186], [5.465495, -0.03073, 47.160001], [2.880027, 2.6788, 31.019769], [2.874898, 2.638986, 39.131584], [2.869769, 2.599172, 47.243399], [-0.001282, -0.009953, 24.893962], [-0.006411, -0.049767, 33.005777], [-0.01154, -0.089581, 41.117592], [2.780718, 2.772047, 24.893962], [2.775589, 2.732233, 33.005777], [2.77046, 2.692419, 41.117592], [2.782, 2.782, -0.0], [-0.003847, -0.02986, 28.94987], [-0.008976, -0.069674, 37.061685], [-0.014105, -0.109488, 45.1735], [2.778153, 2.75214, 28.94987], [2.773024, 2.712326, 37.061685], [2.767895, 2.672512, 45.1735], [2.780151, -0.022392, 26.927297], [2.775022, -0.062206, 35.039112], [2.769893, -0.10202, 43.150927], [0.035045, 2.80163, 26.91793], [0.029916, 2.761816, 35.029745], [0.024787, 2.722002, 43.14156], [2.781285, 0.002486, 22.860627], [2.776156, -0.037328, 30.972442], [2.771027, -0.077142, 39.084257], [2.765898, -0.116956, 47.196072], [5.521262, 2.702649, 30.98181], [5.516133, 2.662835, 39.093625], [5.511004, 2.623021, 47.20544]]}, "structure_after_relaxing_A": {"symbols": ["O", "O", "O", "O", "O", "O", "O", "O", "O", "O", "O", "O", "O", "O", "O", "O", "O", "O", "O", "O", "O", "O", "O", "O", "O", "O", "O", "O", "O", "O", "O", "O", "O", "Sc", "Sc", "Sc", "Sc", "Sc", "Sc", "Sc", "Sc", "Sc", "Sc", "Sc", "La", "La", "La", "La", "La", "La", "La", "La", "La", "La", "La", "O", "O", "O", "O", "O", "O", "O", "O", "O", "O", "O", "O", "O", "O", "O", "O", "O", "O", "O", "O", "O", "O", "O", "O", "O", "O", "O", "O", "O", "O", "O", "O", "O", "O", "O", "O", "O", "O", "O", "Sn", "Sn", "Sn", "Ti", "Ti", "Ti", "Ti", "Ti", "Ti", "Ti", "Sn", "Sn", "Sn", "Sr", "Sr", "Sr", "Pb", "Pb", "Pb", "Sr", "Sr", "Sr", "Sr", "Pb", "Pb", "Pb"], "cell": [[5.564, 0.0, 0.0], [0.0, 5.564, 0.0], [-0.016669, -0.129396, 49.229407]], "positions": [[1.23312, 1.498949, 49.121261], [1.123107, 1.661222, 7.889994], [1.121231, 1.661313, 16.20234], [3.905107, 1.120778, 8.73983], [3.897543, 1.11647, 17.058551], [1.690839, 4.232804, 49.10751], [1.658893, 4.443222, 7.889994], [1.656181, 4.44328, 16.205324], [4.440893, 3.902778, 8.73983], [4.440797, 3.902072, 17.067791], [0.441803, 0.092521, 2.08669], [0.504912, 0.129735, 10.39364], [0.487875, 0.132204, 18.707014], [2.355907, 2.859069, 2.04301], [2.277088, 2.911735, 10.39364], [2.291722, 2.899644, 18.70607], [1.111442, 1.670443, 4.546413], [1.123107, 1.661222, 12.897286], [1.061458, 1.707391, 21.148444], [3.890327, 1.102821, 3.730752], [3.905107, 1.120778, 12.04745], [3.889285, 1.113957, 20.386163], [1.67445, 4.449861, 4.541699], [1.658893, 4.443222, 12.897286], [1.626645, 4.41326, 21.121054], [4.45807, 3.877103, 3.735228], [4.440893, 3.902778, 12.04745], [4.443559, 3.879571, 20.454201], [5.061694, 5.428729, 6.231414], [5.059088, 5.434265, 14.551096], [3.282303, 2.64786, 6.226866], [3.286912, 2.652265, 14.551096], [3.154684, 2.737149, 22.938066], [0.0235, -0.064135, 0.006607], [0.0, 0.0, 8.314912], [-0.005984, 0.002836, 16.631507], [2.782, 2.782, 8.314912], [2.782639, 2.7817, 16.632104], [-0.01335, -0.007035, 4.149818], [0.0, 0.0, 12.472368], [0.015009, 0.000931, 20.776653], [2.79672, 2.777486, 4.152038], [2.782, 2.782, 12.472368], [2.749748, 2.772213, 20.773661], [2.814709, 5.37759, 2.041166], [2.845322, 5.355839, 10.39364], [2.833323, 5.358836, 18.725815], [5.511056, 2.575481, 2.05348], [5.500678, 2.573839, 10.39364], [5.496681, 2.582539, 18.7348], [2.71653, 0.201485, 6.225291], [2.718678, 0.208161, 14.551096], [0.065386, 2.983597, 6.225859], [0.063322, 2.990161, 14.551096], [0.047716, 2.979274, 22.791971], [1.200052, 1.637929, 24.606527], [1.215259, 1.578176, 32.984891], [1.204504, 1.548539, 41.084734], [3.897239, 1.222368, 25.093159], [3.905031, 1.145193, 33.093502], [3.900146, 1.11228, 41.217284], [3.960166, 1.243491, 0.372656], [1.564865, 4.31078, 24.641201], [1.646146, 4.319273, 32.918052], [1.645842, 4.285507, 41.027173], [4.302996, 3.96406, 25.07192], [4.335919, 3.88629, 33.026663], [4.327893, 3.850039, 41.157602], [4.316242, 3.939178, 0.410868], [0.198464, 5.491461, 26.94752], [0.075425, 5.415568, 35.075183], [0.11245, 5.42483, 43.194473], [2.526223, 2.808697, 26.878195], [2.671151, 2.785666, 34.991785], [2.632719, 2.73685, 43.120004], [1.57788, 1.096054, 29.02154], [1.576715, 1.062131, 37.07469], [1.559616, 1.066404, 45.280892], [4.378901, 1.491833, 28.818458], [4.39419, 1.483051, 36.95943], [4.397821, 1.472287, 45.051758], [1.155051, 3.977889, 29.076878], [1.151859, 3.941601, 37.163939], [1.181494, 3.946541, 45.348568], [3.993972, 4.378372, 28.876471], [3.969334, 4.362521, 37.048679], [3.964571, 4.339396, 45.124398], [5.211101, -0.088566, 22.878365], [5.446397, 0.023356, 30.934847], [5.470624, 0.009084, 39.048186], [5.352099, -0.004449, 47.155423], [2.901558, 2.692955, 31.012898], [2.874898, 2.638986, 39.131584], [3.026208, 2.608339, 47.29048], [-0.025316, 0.038658, 24.894334], [-0.006411, -0.049767, 33.005777], [-0.010599, -0.089661, 41.129264], [2.830202, 2.799399, 24.839273], [2.775589, 2.732233, 33.005777], [2.766614, 2.698012, 41.124863], [2.729707, 2.756371, 0.034665], [0.012068, -0.020392, 28.954364], [-0.008976, -0.069674, 37.061685], [-0.031646, -0.120916, 45.216651], [2.775348, 2.746422, 28.936063], [2.773024, 2.712326, 37.061685], [2.777572, 2.685344, 45.197352], [2.786198, -0.032885, 26.941573], [2.775022, -0.062206, 35.039112], [2.756951, -0.085296, 43.165033], [0.061144, 2.826369, 26.937007], [0.029916, 2.761816, 35.029745], [0.027003, 2.689644, 43.140499], [2.730525, 0.156313, 22.830534], [2.789924, -0.048938, 30.971857], [2.771027, -0.077142, 39.084257], [2.751781, -0.119536, 47.206282], [5.519092, 2.71806, 30.98819], [5.516133, 2.662835, 39.093625], [5.5156, 2.532148, 47.199038]]}}, "run_times": ["r²SCAN relaxation of a strained layer in the DFT code, 4 runs (20 atoms): 40 to 131 s each on 16 vCPUs (Intel Xeon).", "r²SCAN bands and permittivity of a strained layer in the DFT code, 2 runs (20 atoms): 101 to 164 s each on 16 vCPUs (AMD EPYC, Intel Xeon).", "r²SCAN, HSE06, dielectric-dependent hybrid and spin–orbit levels of a strained layer in the DFT code, 2 runs (20 atoms): 156 to 454 s each on 16 vCPUs (AMD EPYC, Intel Xeon).", "r²SCAN relaxation of the superlattice (120 atoms): 538 s on 16 vCPUs (Intel Xeon)."]}